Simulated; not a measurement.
{"formula": "HoRh3B2", "space_group": "P6/mmm", "property": "optical response and colour of a metal", "method": {"name": "r²SCAN", "program": "our DFT code", "known_error": "In our tests on 21 metals, its reflectance near 633 nm missed the measured one by 4 percentage points in the median, but by 19 to 28 in copper, TiN and AuAl₂, and in an earlier test by 38 in VN."}, "notes": ["The spectrum is that of independent particles, without local fields or spin–orbit coupling. The free electrons' damping isn't calculated, but taken as 0.1 eV. The transitions between bands are smeared by 0.1 eV, and their lifetimes, which would smooth peaks and dips, are left out.", "A reflectance is a flat surface's at normal incidence, and the colour is that of its mirror reflection in daylight. They and ε are means over polarisations. The film is free-standing and has that mean ε, and the sunlight is AM1.5G. The sphere is far smaller than the wavelength, and a value for a range is a mean over photon energy.", "The 4f electrons of Ho are held in the core, so every transition from or to them is missing.", "The lowest plasmon is taken as the first energy at which ε₁ rises through zero with an ε₂ under 2, or under 5 if that zero is sharp. The strongest peak of energy loss can lie far higher. Over 8 eV ε₁ often grazes zero, so the plasmon can be many eV wide, and another zero could have counted. Its energy hasn't been tested against measurement.", "The remaining notes are on the crystal's structure and ground state.", "Ho is calculated as trivalent, with its 4f electrons held in the core, so their moment and levels are left out. Its PAW file is pslibrary's, regenerated with an added f projector that was set by agreement with VASP."], "structure": {"cell": {"a": 5.378, "c": 3.11}, "sites": [["Ho", "1a", 0, 0, 0], ["Rh", "3g", 0.5, 0, 0.5], ["B", "2c", "1/3", "2/3", 0]], "relaxed_in": "r²SCAN", "starting_structure": "a calculated one from the Materials Project"}, "values": {"unscreened_plasma_energy_of_free_electrons_eV": 4.93, "least_unscreened_plasma_energy_over_polarisations_eV": 2.94, "polarisation_of_plasmon_and_onset": "along c", "lowest_plasmon_eV": 12.97, "interband_onset_eV": null, "reflectance_percent": {"450 nm": 46, "550 nm": 54, "633 nm": 58, "650 nm": 59}, "permittivity_at_633_nm": {"ε1": -2.2, "ε2": 16}, "interband_ε2": {"0.5 eV": 44, "0.75 eV": 39, "1 eV": 27, "1.25 eV": 26, "1.5 eV": 26, "2 eV": 15, "3 eV": 13, "5 eV": 8.1}, "plasmonic_quality_−ε1/ε2_at_633_nm": 0.14, "colour_CIELAB": {"L*": 78, "a*": 1, "b*": 7, "C*": 7}, "sunlight_absorbed_by_an_opaque_piece_percent": 40, "daylight_through_a_10_nm_film_percent": 30, "width_of_hyperbolic_range_eV": 0.0, "absorption_of_a_small_sphere_in_water_um2_per_um3": {"400 to 700 nm": 18, "700 to 1350 nm": 3.8}, "mean_interband_ε2_from_800_to_2500_nm": 32}, "ground_state": {"method": "r²SCAN", "program": "our DFT code", "energy_above_hull_meV_per_atom": 0, "magnetic_order_without_4f_moments": "none"}, "notes_on_the_results": {"notes": ["The free electrons' plasma energy is 4.93 eV (2.9 across c and 7.5 along c). The plasmon is given for light polarised along c, where the crystal conducts best. That polarisation's ε₁ first rises through zero at 2.74 eV, but with an ε₂ of 6.3 that is too damped to count as a plasmon. The lowest zero that is sharp, or has little loss, is the plasmon at 12.97 eV.", "Up to 8 eV, the mean ε₂ of the transitions between bands has a local peak of 8.4 at 6.9 eV. For light polarised along c, the ε₂ of the transitions between bands is already over 1 at 0.3 eV, the lowest energy that is looked at, so no onset is given. A clear window, in which it stays under 1 just above the plasmon, is looked for only where the plasmon lies under 5 eV.", "At 633 nm, by axis, ε is 2.5 + 19i across c and −12 + 9.5i along c. Depending on the polarisation, it reflects 51% across c and 72% along c, a contrast of 22 points by the unrounded values.", "Between 0.5 and 5 eV, a small sphere of it in water absorbs with its most prominent peak at 4.32 eV, where its cross-section for each volume is 52 μm² per μm³ and ε is −1.1 + 6.6i for the polarisation that absorbs most. The sphere's plasmon needs ε₁ near −3.5 and a small ε₂.", "From 0.42 eV to 2.74 eV, ε₁ is negative for one polarisation and positive for another, and that is the widest of several such stretches. But to count as hyperbolic it has to be larger in size than ε₂ in both, and no such range is 0.05 eV wide. Within that stretch it comes nearest at 1.16 eV, where ε is 16 + 31i across c and −45 + 17i along c."]}, "run_times": {"this_property": ["Our DFT code, r²SCAN single point with independent-particle optics (6 atoms, 896 k-points, 46 empty bands): 5.5 min on 4 vCPUs (AMD EPYC)."]}}